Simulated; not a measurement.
{"property": "capture of carriers at a defect's level", "host": "wurtzite ZnO", "formula": "ZnO", "space_group": "P6_3mc", "defect": "Ag on a site of Zn next to F on a site of O", "symbol": "Ag_Zn–F_O", "level": "(+1/0)", "series": ["Capture at the levels of Ag_Zn–F_O in wurtzite ZnO", "Capture at the (+1/0) level of Ag_Zn in wurtzite ZnO, alone and with a neighbouring defect", "Capture at the (+1/0) level of F_O in wurtzite ZnO, alone and with a neighbouring defect"], "method": "Every value is calculated by DFT, and not measured, in our plane-wave PAW DFT code. Each is under its method's name: the screened hybrid HSE06; DD-r²SCAN, which is r²SCAN with a share of 1/ε∞ = 0.229 of unscreened exact exchange; the middle-range hybrid HISS; or plain r²SCAN, whose gap is too narrow. The cell has 140 sites, on r²SCAN's lattice, with one mean-value k-point and smooth cutoffs centred on 510 eV (HSE06 and HISS) and 570 eV (DD-r²SCAN and r²SCAN). Each charge's start came from a search of many sites, shapes and spins in r²SCAN and HSE06, on an earlier build. HSE06 relaxed those starts. To find two states that a downhill path joins, one charge's structure is then given the other charge and relaxed. Each method relaxed both states at those spins, and followed each along the line through the minima, with closed shells kept unpolarised. Lower electronic states were searched for at both minima's structures, and not at the other points. The points take a looser SCF tolerance than the default, which moved a test's energy by under 0.2 meV. Where the carrier leaves its orbital on the defect, the difference of the two curves is extended as a straight line. Levels have Kumagai and Oba's correction (Phys. Rev. B 89, 195205), and count from that method's own band edges. The ions beyond the cell are added, as a second vibration that a point charge displaces, to the relaxation energies, Huang–Rhys factors, light, barriers and cross-sections. Cross-sections follow Alkauskas, Yan and Van de Walle (Phys. Rev. B 90, 075202), on each method's anharmonic curves. All take HSE06's electron–phonon coupling with the bands within 26 meV of the edge, uncorrected for the cell's charge, and a point charge's Sommerfeld factor at HSE06's harmonic mean mass. That analysis is by our own code. There is no spin–orbit coupling, dispersion term, vibrational entropy or narrowing of the gap by vibrations.", "lab_check": {"result": "This kind missed most of the marks that were set before it was compared with measurements. Only its levels passed. The figures are HSE06's, mostly for Si, Ge and GaN, and no gate oxide or silicon nitride was checked.", "levels": "Passed in HSE06 and DD-r²SCAN, and missed in the other two. 55 of 57 were found, and missed by 0.13 eV on average (10% of the gap), and by up to 0.67. DD-r²SCAN's missed by 0.13, HISS's by 0.18 and r²SCAN's by 0.28. Differences within a host missed by 0.14 eV, which is 90% of their mean size, though those over 0.2 eV had the right sign in 93% of pairs. The only three in oxides (Ga₂O₃ and ZnO) were all about 0.4 eV too shallow (34 to 71% of their depth). HSE06's gaps of GaN and AlN are 8% too narrow, and the other hybrids' 5 to 16% too wide. Oxides' gaps may be further off.", "relaxation_energies": "Missed. 20 were too large by 0.17 eV on average (53% of the measured mean), as an offset and not a factor, and the other hybrids' were larger still. In GaN about 0.07 eV of that comes from how the measured ones are defined. Changes within a host were good to 28%, and those over 0.1 eV had the right sign in 96% of pairs. Ten phonon energies were 37% too low, largely as they leave out the ions beyond the cell.", "light": "Missed. All 16 energies were too low, by 0.45 eV on average (17%; DD-r²SCAN's missed by 12% and HISS's by 11%) and by up to 1.3 in ZnO, though changes over 0.2 eV within a host all had the right sign. Ten widths in GaN were within 11% on average, but their order was unreliable.", "cross_sections": "Missed badly. 30 of 44 got a value. The 16 that release under three times their relaxation energy were off by a median factor of 10, and by up to 10⁵. The other 14 were off by a median factor of about 6,000, and by up to 10¹⁰ or more, nearly all too low, as were all 7 at attractive centres.", "barriers": "Missed. The cross-sections' own had a value for only 11, which missed by 0.02 eV on average, or as much as their size. Of the 16 classical barriers on the curves, 8 were under 0.1 eV, and the rest were 0.12 to 2.3 eV. So a high barrier or a small cross-section here doesn't show that the real capture is slow."}, "known_error": "A random sample, of 69 levels of 25 defects, was repeated in HSE06 in a cell about twice as large, at one k-point. In gaps over 2 eV the levels moved by 0.3% of the gap on average, the relaxation energies by 1.5% of their mean and the barriers by 5% of theirs. In narrower gaps those were 1.3%, 7% and 27%, the last mostly in a few cases. Cross-sections typically moved under twofold, but at worst by over 10⁵ (in Ge). By the later, fuller set of those repeats, about one in nine distances between the minima, and one in seven Huang–Rhys factors, moved by 10% or more. Searching 26 crossings in all coordinates changed their barriers by about 20% of their mean, and lowered 5 by over 0.1 eV. In a small cell, VASP's HSE06 repeated 172 sums of the two relaxation energies to 0.3% of their mean in the wider gaps, and to 0.5% in the narrower. In one more it ended in another electronic state, and was 55% higher. A barrier that rests on an extended curve is rough. Searching 61 defects again, with three times the random moves, found a lower state at 7 of their 183 stable charges (4%).", "definitions": "Q is the mass-weighted distance along the straight line from the higher charge's minimum (x = 0) to the lower's (x = 1). A charge's relaxation energy is its energy at the other's structure above its own minimum. Its phonon energy is from the cell's curvature along Q about that minimum, and its Huang–Rhys factor counts the phonons in its relaxation. A barrier on the curves is the least classical energy at which the two states meet, with the carrier at its band's edge. Tunnelling or a crossing off the line can make a real activation energy far lower, and a repulsive centre's field adds to it. Marcus's is (released − λ)²/4λ, for the mean relaxation energy λ, where the two are within twofold. A capture is inverted if it releases more than the final charge's relaxation energy. Light's energies are vertical ones, between the level and that band's edge. They're given where they lie in the gap and both charges keep the carrier on the defect, and don't show that it glows. A width is at half height, for a Gaussian. It takes one vibration along the line for all those in the cell, and so is narrower than they would give wherever soft and stiff ones both take part. A cross-section is for direct capture by many phonons alone, into one final structure, and is the coefficient over √(3kT/m), with the density-of-states mass. It leaves out capture through excited or hydrogen-like states, other vibrations, Auger capture and light, so a real one can be far larger. The carrier is taken to be in its band, though many oxides trap holes by themselves. A host's atom between the sites, with an empty site beside it, has sometimes just swung aside by about 1 Å, with its bonds whole. A small v is a vacancy.", "notes_with_values_in_HSE06_unless_they_name_another_method": ["Some of these results are doubtful; see the notes after them."], "band_gap_eV": {"HSE06": 2.54, "DD-r²SCAN": 3.35, "HISS": 3.46, "r²SCAN": 1.26}, "level_above_valence_band_eV": {"HSE06": 0.75, "DD-r²SCAN": 1.1, "HISS": 1.07, "r²SCAN": 0.11}, "distance_between_the_minima_u½Å": {"HSE06": 4.57, "DD-r²SCAN": 4.39, "HISS": 4.1, "r²SCAN": 4.71}, "longest_move_of_an_atom_Å": {"HSE06": 0.37, "DD-r²SCAN": 0.36, "HISS": 0.34, "r²SCAN": 0.35}, "part_of_each_relaxation_energy_from_ions_beyond_the_cell_eV": 0.21, "states": [{"charge": 1, "net_spin_μB": 1, "structure_in_HSE06": "One Ag lies 0.44 Å from a 4-fold site of Zn, with 3 O at 2.05 to 2.14 Å and 1 F at 2.58 Å. One F lies on a 4-fold site of O, with 3 Zn at 2.08 to 2.11 Å and 1 Ag at 2.58 Å. Those two atoms are 2.58 Å apart.", "relaxation_is_a_rough_one_from_an_extended_curve_in": "r²SCAN", "relaxation_energy_eV": {"HSE06": 0.75, "DD-r²SCAN": 0.79, "HISS": 0.91, "r²SCAN": 0.55}, "phonon_energy_meV": {"HSE06": 17, "DD-r²SCAN": 18, "HISS": 20, "r²SCAN": 13}, "Huang_Rhys_factor": {"HSE06": 35.0, "DD-r²SCAN": 35.0, "HISS": 37.0, "r²SCAN": 30.0}}, {"charge": 0, "net_spin_μB": 0, "structure_in_HSE06": "One Ag lies on a 4-fold site of Zn, with 3 O at 2.22 to 2.23 Å and 1 F at 2.55 Å. One F lies 0.35 Å from a 4-fold site of O, with 3 Zn at 2.07 to 2.09 Å and 1 Ag at 2.55 Å. Those two atoms are 2.55 Å apart.", "relaxation_energy_eV": {"HSE06": 0.9, "DD-r²SCAN": 0.95, "HISS": 1.05, "r²SCAN": 0.67}, "phonon_energy_meV": {"HSE06": 17, "DD-r²SCAN": 18, "HISS": 20, "r²SCAN": 14}, "Huang_Rhys_factor": {"HSE06": 44.0, "DD-r²SCAN": 44.0, "HISS": 44.0, "r²SCAN": 36.0}}], "electron_capture": {"reaction": "Ag_Zn–F_O(+1) + e⁻ → Ag_Zn–F_O(0)", "centre": "attractive", "energy_released_eV": {"HSE06": 1.79, "DD-r²SCAN": 2.25, "HISS": 2.39, "r²SCAN": 1.15}, "barrier_on_the_curves_eV": {"HSE06": 0.29, "DD-r²SCAN": 0.59, "HISS": 0.52, "r²SCAN": 0.11}, "Marcus's_barrier_eV": {"HSE06": 0.28, "DD-r²SCAN": 0.55, "HISS": 0.51, "r²SCAN": 0.12}, "emitted_light_eV": {"HSE06": 0.89, "DD-r²SCAN": 1.3, "HISS": 1.35, "r²SCAN": 0.48}, "its_width_at_0_K_eV": {"HSE06": 0.37, "DD-r²SCAN": 0.39, "HISS": 0.42, "r²SCAN": 0.33}, "absorbed_light_that_frees_the_carrier_eV": {"HSE06": 2.54, "DD-r²SCAN": 3.03, "HISS": 3.3}, "doubts_on_the_cross_section": "An attractive centre often captures much faster through its hydrogen-like states.", "direct_multiphonon_cross_section_at_300_K_cm²": {"HSE06": 4.1e-17, "DD-r²SCAN": 8e-20, "HISS": 1.4e-19, "r²SCAN": 2.9e-15}, "its_range_among_the_hybrids_in_decades": 2.7, "in_HSE06": {"coupling_eV_per_u½Å": 0.057, "coupling_taken_at": "Ag_Zn–F_O(+1)", "Sommerfeld_factor_at_300_K": 8.9, "coefficient_at_300_K_cm³_per_s": 9.7e-10, "cross_section_cm²": {"150 K": 6.3e-18, "450 K": 1.6e-16}, "its_activation_energy_near_300_K_eV": 0.09}}, "hole_capture": {"reaction": "Ag_Zn–F_O(0) + h⁺ → Ag_Zn–F_O(+1)", "centre": "neutral", "energy_released_eV": {"HSE06": 0.75, "DD-r²SCAN": 1.1, "HISS": 1.07, "r²SCAN": 0.11}, "barrier_rests_on_an_extended_curve_in": "HSE06, DD-r²SCAN, HISS and r²SCAN", "barrier_on_the_curves_eV": {"HSE06": 0.0, "DD-r²SCAN": 0.02, "HISS": 0.0, "r²SCAN": 0.1}, "Marcus's_barrier_eV": {"HSE06": 0.0, "DD-r²SCAN": 0.02, "HISS": 0.0, "r²SCAN": 0.1}, "emitted_light_eV": {"DD-r²SCAN": 0.32, "HISS": 0.16}, "absorbed_light_that_frees_the_carrier_eV": {"HSE06": 1.65, "DD-r²SCAN": 2.05, "HISS": 2.11, "r²SCAN": 0.78}, "direct_multiphonon_cross_section_at_300_K_cm²": {"HSE06": 2.7e-15, "DD-r²SCAN": 1.8e-15, "HISS": 2.2e-15, "r²SCAN": 6e-17}, "its_range_among_the_hybrids_in_decades": 0.2, "in_HSE06": {"coupling_eV_per_u½Å": 0.0066, "coupling_taken_at": "Ag_Zn–F_O(+1)", "Sommerfeld_factor_at_300_K": 1.0, "coefficient_at_300_K_cm³_per_s": 2.4e-08, "cross_section_cm²": {"150 K": 4.7e-15, "450 K": 1.9e-15}, "its_activation_energy_near_300_K_eV": -0.02}}, "agreement_between_methods": {"the_level_lies": {"in the gap's lower half": "HSE06, DD-r²SCAN, HISS and r²SCAN"}, "the_lower_barrier_on_the_curves_is": {"the hole's": "HSE06, DD-r²SCAN and HISS", "neither, within 0.05 eV or both too high": "r²SCAN"}, "the_electron's_capture_is": {"inverted": "HSE06, DD-r²SCAN, HISS and r²SCAN"}, "the_hole's_capture_is": {"inverted": "HSE06, DD-r²SCAN and HISS", "not inverted": "r²SCAN"}, "range_of_λ_among_the_hybrids_as_percent_of_its_mean": 17}, "atoms_in_HSE06": {"orbital_that_takes_the_carrier": "By Löwdin's projections at x = 0.5 and one k-point, which can make like atoms differ, it has 38% on Ag1 (mostly d), 25% on O3 (mostly p), 12% on O1 (mostly p) and 12% on O2 (mostly p), and 2% on the half of the atoms that is furthest from the defect.", "columns": "atom | place at x = 0, in Å from the defect's middle | move to x = 1, in Å | moments at x = 0 and 1, in μB | Bader charges likewise", "nearest_atoms": ["Ag1 | -1.09 0.63 0.29 | 0.18 -0.10 0.26 | 0.42 0.00 | 0.91 0.57", "F1 | 1.09 -0.63 -0.29 | 0.08 -0.05 -0.05 | 0.00 0.00 | -0.81 -0.81", "O1 | -0.65 2.57 -0.23 | -0.06 0.00 -0.09 | 0.13 0.00 | -1.20 -1.27", "O2 | -2.54 -0.72 -0.24 | -0.02 0.05 -0.09 | 0.13 0.00 | -1.20 -1.27", "Zn1 | 0.90 -2.57 0.46 | -0.01 0.01 0.01 | 0.00 0.00 | 1.33 1.33", "Zn2 | 2.67 0.51 0.46 | -0.01 0.00 0.01 | 0.00 0.00 | 1.33 1.33", "Zn3 | 0.90 -0.53 -2.38 | -0.02 0.01 -0.02 | 0.00 0.00 | 1.33 1.33", "O3 | -0.76 0.44 2.39 | 0.05 -0.03 0.36 | 0.22 0.00 | -1.16 -1.28", "Zn4 | -0.70 2.36 -2.22 | -0.03 -0.04 -0.01 | 0.01 0.00 | 1.31 1.31", "Zn5 | -2.39 -0.57 -2.22 | 0.02 0.04 -0.02 | 0.01 0.00 | 1.31 1.31", "Zn6 | 0.88 -0.51 2.99 | 0.04 -0.03 0.09 | 0.01 0.00 | 1.32 1.31", "Zn7 | 0.99 3.33 0.46 | -0.09 -0.05 -0.03 | 0.00 0.00 | 1.32 1.31"]}, "curves_in_HSE06": {"columns": "x | Q in u½Å | the cell's energy in eV above its own minimum, of Ag_Zn–F_O(+1) | of Ag_Zn–F_O(0). Brackets mark a point that the curve leaves out, as one charge's electrons are changing their state there or before it, and a dash one that wasn't obtained.", "points": ["-1.78 | -8.13 | 2.609 | (4.697)", "-1.33 | -6.07 | 1.412 | 3.332", "-0.89 | -4.07 | 0.613 | 2.260", "-0.45 | -2.07 | 0.153 | 1.393", "0.00 | 0.00 | 0.000 | 0.691", "0.25 | 1.14 | 0.043 | 0.397", "0.50 | 2.29 | 0.167 | 0.179", "0.75 | 3.43 | 0.359 | 0.045", "1.00 | 4.57 | (0.538) | 0.000", "1.44 | 6.58 | (0.941) | 0.140", "1.92 | 8.76 | (1.490) | 0.592", "2.42 | 11.06 | – | 1.393", "2.95 | 13.50 | – | 2.627"]}, "repeats": {"HSE06_in_72_sites_at_one_k_point": {"note": "A relaxation energy is a rough one, from an extended curve.", "level_above_valence_band_eV": 0.71, "distance_u½Å": 4.66, "relaxation_energies_eV": [0.88, 0.91], "barriers_eV": {"electron": 0.31, "hole": 0.01}}, "HSE06_in_280_sites_at_one_k_point": {"level_above_valence_band_eV": 0.75, "distance_u½Å": 4.64, "relaxation_energies_eV": [0.75, 0.91], "barriers_eV": {"electron": 0.29, "hole": 0.0}, "cross_sections_at_300_K_cm²": {"electron": 4e-17, "hole": 3.2e-15}}}, "host_crystal": {"primitive_cell_Å": ["3.2354 0.0000 0.0000", "-1.6177 2.8020 0.0000", "0.0000 0.0000 5.2115"], "supercell_matrix": [[2, 4, -1], [1, -3, -1], [-4, -3, -1]], "nearest_image_Å": 12.4, "means_over_directions_in_r²SCAN": {"optical_permittivity": 4.36, "static_permittivity": 9.08, "mean_longitudinal_optical_phonon_meV": 70}, "masses_of_one_band_and_valley_in_HSE06": {"electron": {"density_of_states": 0.25, "harmonic_mean": 0.25}, "hole": {"density_of_states": 1.7, "harmonic_mean": 0.7}}}, "notes_on_the_results": {"notes_with_values_in_HSE06_unless_they_name_another_method": ["In HSE06, DD-r²SCAN and HISS the carrier changes its orbital on the defect between the minima. The curves keep to one orbital, so barriers beyond that change are less sure."]}, "run_times": ["HSE06 relaxation and search for lower electronic states in our DFT code, 3 runs (140 atoms): 21 to 27 s each on one H100.", "HSE06 in our DFT code: both charges' relaxations, the points of both curves, and the searches for lower electronic states, 3 runs (72 to 280 atoms): 102 to 518 s each on one H100.", "HSE06 relaxation of the perfect supercell, and band edges in the primitive cell, in our DFT code, 3 runs (72 to 280 atoms): 13 to 17 s each on one H200.", "HSE06 electron–phonon couplings with the band edges in our DFT code, 2 runs (140 to 280 atoms): 100 to 461 s each on one H100.", "DD-r²SCAN in our DFT code: both charges' relaxations, the points of both curves, and the searches for lower electronic states (140 atoms): 226 s on one H100.", "DD-r²SCAN relaxation of the perfect supercell, and band edges in the primitive cell, in our DFT code (140 atoms): 16 s on one H100.", "HISS in our DFT code: both charges' relaxations, the points of both curves, and the searches for lower electronic states (140 atoms): 253 s on one H100.", "HISS relaxation of the perfect supercell, and band edges in the primitive cell, in our DFT code (140 atoms): 26 s on one H200.", "r²SCAN in our DFT code: both charges' relaxations, the points of both curves, and the searches for lower electronic states (140 atoms): 922 s on 32 vCPUs (AMD EPYC 9755).", "r²SCAN relaxation of the perfect supercell, and band edges in the primitive cell, in our DFT code (140 atoms): 19 s on 32 vCPUs (AMD EPYC 9755).", "two points in the RPA on HSE06's orbitals in our DFT code, in the small cell, 2 runs (72 atoms): 128 to 211 s each on one H100."]}